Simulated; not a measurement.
{"formula": "CaFe3Si2O8(OH)", "space_group": "P2_1/c", "property": "magnetic ground state among collinear orders", "method": {"name": "r²SCAN+U (U = 2.5 eV on Fe)", "program": "dft", "known_error": "On oxides and halides with a U in our tests, it told rightly whether a magnet has a net moment or is an antiferromagnet in 158 of 184, missed measured ordered moments by 0.3 μB on average, and gave an order to 10 of 11 that really have none. Its competing phases and elements may have used any of our builds. Put on one zero, their energies agreed within 0.13 meV per atom in nine of ten, but about one magnetic run in fifty ended in another state."}, "notes": ["The moments are spins alone, and a site's is that within a sphere whose radius is about 0.4 of its atom's shortest bond.", "A label such as Fe1 counts that element's sites, in the structure's order.", "In our tests on oxides, the gap in r²SCAN with a U missed measured ones by 0.5 eV on average, and was about as often too wide as too narrow."], "caution": "Some of these results are doubtful; see the notes after them.", "structure": {"cell": {"a": 5.885, "b": 8.797, "c": 13.022, "beta": 90.4}, "sites": [["Ca", "4e", 0.2454, 0.1299, 0.1879], ["Fe", "4e", 0.005, 0.5486, 0.8898], ["Fe", "4e", 0.2486, 0.2415, 0.9421], ["Fe", "4e", 0.4928, 0.5531, 0.8895], ["H", "4e", 0.2585, 0.0671, 0.7732], ["Si", "4e", 0.2485, 0.6308, 0.4592], ["Si", "4e", 0.253, 0.7274, 0.6793], ["O", "4e", 0.0171, 0.7279, 0.4363], ["O", "4e", 0.0204, 0.6722, 0.1713], ["O", "4e", 0.2453, 0.0279, 0.8991], ["O", "4e", 0.2542, 0.6011, 0.5846], ["O", "4e", 0.2582, 0.609, 0.7771], ["O", "4e", 0.26, 0.1103, 0.7033], ["O", "4e", 0.2699, 0.0314, 0.4902], ["O", "4e", 0.4813, 0.6676, 0.1707], ["O", "4e", 0.4812, 0.7257, 0.4338]], "relaxed_in": "r²SCAN+U (U = 2.5 eV on Fe)", "starting_structure": "a measured one from the Crystallography Open Database"}, "values": {"magnetic_order": "antiferromagnetic", "kind_of_order_is_decided_in_this_method": true, "net_moment_μB_per_formula_unit": 0.0, "site_moments_μB": {"Fe1": [3.49, -3.49], "Fe2": [3.37, -3.37], "Fe3": [3.94, -3.94], "O1": [0.06, -0.06], "O3": [0.04, -0.04], "O5": [0.1, -0.1], "O6": [0.06, -0.06], "O8": [0.04, -0.04], "O9": [0.09, -0.09]}, "list_of_orders": [{"order": "the ground state's order (spins opposed in all of the Fe1–Fe1 pairs at 3.01 Å, all of the Fe1–Fe2 pairs at 3.14 Å, all of the Fe1–Fe3 pairs at 4.20 Å, all at 4.23 Å, none of the Fe1–Fe2 pairs at 4.87 Å and all of the Fe3–Fe3 pairs at 5.71 Å)", "energy_meV_per_magnetic_atom": -28}, {"order": "spins opposed in all of the Fe1–Fe1 pairs at 3.01 Å, all of the Fe1–Fe2 pairs at 3.14 Å, all of the Fe1–Fe3 pairs at 4.20 Å, all at 4.23 Å, all of the Fe1–Fe2 pairs at 4.87 Å and none of the Fe3–Fe3 pairs at 5.71 Å", "energy_meV_per_magnetic_atom": -27}, {"order": "spins opposed in all of the Fe1–Fe1 pairs at 3.01 Å, half of the Fe1–Fe2 pairs at 3.14 Å, all of the Fe1–Fe3 pairs at 4.20 Å, all at 4.23 Å, half of the Fe1–Fe2 pairs at 4.87 Å and all of the Fe3–Fe3 pairs at 5.71 Å", "energy_meV_per_magnetic_atom": -27}, {"order": "parallel spins", "energy_meV_per_magnetic_atom": 0}]}, "ground_state": {"method": "r²SCAN+U", "program": "dft", "energy_above_hull_meV_per_atom": 0}, "notes_on_the_results": {"notes": ["By their coarse meshes of k-points, the list's energies can be several meV off.", "The lowest calculated mixture of competing phases rests on the fitted energy of Fe, with which that metal's compounds are usually off by 0.1 eV for each of its atoms, and seldom by over 0.3. Alloys and other metal-rich compounds of Fe are left out in r²SCAN+U, and one of them might lower the mixture.", "Spins are parallel out to 2.87 Å, and opposed in all of the Fe1–Fe1 pairs at 2.99 Å and in none of the Fe1–Fe3 pairs at 3.01 Å. The pairs that O bridges at over 140° are Fe–O–Fe at 4.21 Å (162 to 164°), all opposed.", "This is the lowest state found from 73 collinear starts. The list's distances and energies, per Fe, are from rougher runs with fewer k-points, on the structure relaxed from parallel spins. With the two compared states relaxed and with the full k-points, this state lies 29 meV per Fe below parallel spins. The list leaves out further states, from −25 up.", "The electrons with a U may settle in several states, and this is the lowest that a search found in this cell."]}}